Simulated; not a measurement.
{"series": "infrared bands: dissociative adsorption, as the cover of the other sites changes (reaction: Si₂H₆(g) → Si₂H₅* + H*; crystal: Si; face: (001)-2×1; at the two atoms of one dimer (bare Si and bare Si))", "what_changes": "the cover of the other sites", "about": "These values are gathered from the members' own records, and the series may have further members that aren't given here. A pair of members is compared in the methods that have both. The methods disagree on it if two put it in opposite orders, each by more than any stated margin, and it's otherwise too close to tell if one is within that margin. Signs are counted likewise. A percentage is null where the mean size is within the margin. Agreement between methods doesn't show that they're right.", "quantities": [{"quantity": "the harmonic wavenumber of the mean M–H stretch of MH₂, after the step, in cm⁻¹", "methods_and_checks": ["Plane-wave PAW DFT on slabs in VASP 6.6.1, with each method's force constants at its own minimum, for the atoms around the named group alone. In the quantity's name, M stands for an added group's central atom, A for one of the face's own atoms other than C, N, O or a chalcogen, and Hal for a halogen. A mean is over r²SCAN+rVV10's modes of that motion, by our code's assignment, whatever their phase or intensity, so neither it nor a highest mode need be where a member's band peaks. The other methods' modes are matched to those. Anharmonicity, which these values lack, lowers a stretch of H by about 4%, or more if it's hydrogen-bonded. Against 31 measured bands of groups on semiconductors, r²SCAN+rVV10's wavenumbers (with anharmonicity for stretches of H, and otherwise harmonic) are a median 0.6% off, or 12 cm⁻¹, with 12 too high. 30 are within 6%, and the worst is 7% off. Of 23 differences of 20 cm⁻¹ or more between like bands, 23 have the right sign, and their median error is 30%. That passed our marks, which were a median of 2.5%, nine in ten within 6%, four signs in five, and differences to 50%."], "members": [{"member": "H", "note": "Here it's the mean Si–H stretch of SiH₂ on two Si.", "r²SCAN+rVV10": 2178.0, "rev-vdW-DF2": 2107.0, "PBEsol": 2117.0}, {"member": "none", "note": "Here it mixes the Si–H stretch of SiH₂ on two Si (50%) and the Si–H stretch of SiH₂ on Si (50%).", "r²SCAN+rVV10": 2196.0, "rev-vdW-DF2": 2123.0, "PBEsol": 2119.0}], "agreement": {"margin": 10.0, "all methods": {"on_each_member's_sign": {"agree": 2, "disagree": 0}, "on_each_pair's_order": {"agree": 0, "disagree": 0, "too_close_to_tell": 1}}, "rev-vdW-DF2 against r²SCAN+rVV10": {"on_each_member's_sign": {"agree": 2, "disagree": 0}, "on_each_pair's_order": {"agree": 1, "disagree": 0}, "mean_difference": -72.0, "mean_absolute_difference_as_percent_of_the_mean_size": 3.3, "mean_absolute_difference_in_changes_between_members_as_percent_of_their_mean_size": 11.1}, "PBEsol against r²SCAN+rVV10": {"on_each_member's_sign": {"agree": 2, "disagree": 0}, "on_each_pair's_order": {"agree": 0, "disagree": 0, "too_close_to_tell": 1}, "mean_difference": -69.0, "mean_absolute_difference_as_percent_of_the_mean_size": 3.2, "mean_absolute_difference_in_changes_between_members_as_percent_of_their_mean_size": 88.9}}}, {"quantity": "the harmonic wavenumber of the mean A–H stretch of AH, after the step, in cm⁻¹", "methods_and_checks": ["Plane-wave PAW DFT on slabs in VASP 6.6.1, with each method's force constants at its own minimum, for the atoms around the named group alone. In the quantity's name, M stands for an added group's central atom, A for one of the face's own atoms other than C, N, O or a chalcogen, and Hal for a halogen. A mean is over r²SCAN+rVV10's modes of that motion, by our code's assignment, whatever their phase or intensity, so neither it nor a highest mode need be where a member's band peaks. The other methods' modes are matched to those. Anharmonicity, which these values lack, lowers a stretch of H by about 4%, or more if it's hydrogen-bonded. Against 31 measured bands of groups on semiconductors, r²SCAN+rVV10's wavenumbers (with anharmonicity for stretches of H, and otherwise harmonic) are a median 0.6% off, or 12 cm⁻¹, with 12 too high. 30 are within 6%, and the worst is 7% off. Of 23 differences of 20 cm⁻¹ or more between like bands, 23 have the right sign, and their median error is 30%. That passed our marks, which were a median of 2.5%, nine in ten within 6%, four signs in five, and differences to 50%."], "members": [{"member": "H", "note": "Here it's the mean Si–H stretch of SiH on three Si.", "r²SCAN+rVV10": 2154.0, "rev-vdW-DF2": 2077.0, "PBEsol": 2093.0}, {"member": "none", "note": "Here it's the mean Si–H stretch of SiH on three Si.", "r²SCAN+rVV10": 2152.0, "rev-vdW-DF2": 2073.0, "PBEsol": 2086.0}], "agreement": {"margin": 10.0, "all methods": {"on_each_member's_sign": {"agree": 2, "disagree": 0}, "on_each_pair's_order": {"agree": 0, "disagree": 0, "too_close_to_tell": 1}}, "rev-vdW-DF2 against r²SCAN+rVV10": {"on_each_member's_sign": {"agree": 2, "disagree": 0}, "on_each_pair's_order": {"agree": 0, "disagree": 0, "too_close_to_tell": 1}, "mean_difference": -78.0, "mean_absolute_difference_as_percent_of_the_mean_size": 3.6, "mean_absolute_difference_in_changes_between_members_as_percent_of_their_mean_size": null}, "PBEsol against r²SCAN+rVV10": {"on_each_member's_sign": {"agree": 2, "disagree": 0}, "on_each_pair's_order": {"agree": 0, "disagree": 0, "too_close_to_tell": 1}, "mean_difference": -63.5, "mean_absolute_difference_as_percent_of_the_mean_size": 2.9, "mean_absolute_difference_in_changes_between_members_as_percent_of_their_mean_size": null}}}, {"quantity": "the harmonic wavenumber of the mean scissor of MH₂, after the step, in cm⁻¹", "methods_and_checks": ["Plane-wave PAW DFT on slabs in VASP 6.6.1, with each method's force constants at its own minimum, for the atoms around the named group alone. In the quantity's name, M stands for an added group's central atom, A for one of the face's own atoms other than C, N, O or a chalcogen, and Hal for a halogen. A mean is over r²SCAN+rVV10's modes of that motion, by our code's assignment, whatever their phase or intensity, so neither it nor a highest mode need be where a member's band peaks. The other methods' modes are matched to those. Anharmonicity, which these values lack, lowers a stretch of H by about 4%, or more if it's hydrogen-bonded. Against 31 measured bands of groups on semiconductors, r²SCAN+rVV10's wavenumbers (with anharmonicity for stretches of H, and otherwise harmonic) are a median 0.6% off, or 12 cm⁻¹, with 12 too high. 30 are within 6%, and the worst is 7% off. Of 23 differences of 20 cm⁻¹ or more between like bands, 23 have the right sign, and their median error is 30%. That passed our marks, which were a median of 2.5%, nine in ten within 6%, four signs in five, and differences to 50%."], "members": [{"member": "H", "note": "Here it's the mean scissor of SiH₂ on two Si.", "r²SCAN+rVV10": 915.0, "rev-vdW-DF2": 884.0, "PBEsol": 864.0}, {"member": "none", "note": "Here it mixes the scissor of SiH₂ on two Si (51%) and the scissor of SiH₂ on Si (49%).", "r²SCAN+rVV10": 904.0, "rev-vdW-DF2": 873.0, "PBEsol": 853.0}], "agreement": {"margin": 10.0, "all methods": {"on_each_member's_sign": {"agree": 2, "disagree": 0}, "on_each_pair's_order": {"agree": 1, "disagree": 0}}, "rev-vdW-DF2 against r²SCAN+rVV10": {"on_each_member's_sign": {"agree": 2, "disagree": 0}, "on_each_pair's_order": {"agree": 1, "disagree": 0}, "mean_difference": -31.0, "mean_absolute_difference_as_percent_of_the_mean_size": 3.4, "mean_absolute_difference_in_changes_between_members_as_percent_of_their_mean_size": 0.0}, "PBEsol against r²SCAN+rVV10": {"on_each_member's_sign": {"agree": 2, "disagree": 0}, "on_each_pair's_order": {"agree": 1, "disagree": 0}, "mean_difference": -51.0, "mean_absolute_difference_as_percent_of_the_mean_size": 5.6, "mean_absolute_difference_in_changes_between_members_as_percent_of_their_mean_size": 0.0}}}]}